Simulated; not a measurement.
{"formula": "Ag4(SO4)Te", "space_group": "P2_13", "property": "phonon spectrum", "method": {"name": "harmonic phonons by finite displacements in r²SCAN", "program": "The DFT code for the forces and phonopy 4.13 for the interpolation, with our own scripts for the force constants and sums", "known_error": "In our tests of r²SCAN on insulators without moments, the highest optical frequency at Γ, without any longitudinal shift, was typically 1.3% from the measured one (91 crystals) and the entropy at 298 K 1.2% (62), with nine in ten within about 6 and 4%, but one soft polar mode was 30% too low."}, "notes": ["The force constants are from frozen waves at 4 distinct wavevectors, on a superlattice that is at least 17 Å across.", "The LO–TO splitting is from Born charges and ε∞ found by perturbation theory with r²SCAN.", "The optical frequencies at Γ are without the shift of the longitudinal modes.", "The sums over the modes are given whether or not the crystal survives to each temperature, and leave out anharmonicity and thermal expansion.", "An instability between the calculated wavevectors could be missed, as could a weak one to a uniform strain.", "The Debye temperature is that of a Debye spectrum with the same mean frequency, and can lie far from the usual one, which rests on the sound waves.", "The dispersion's lines are in the reciprocal axes of the conventional cell, and run from Γ up to the wave that doubles the primitive cell. A point with * is interpolated, which is least sure for the lowest branches, and can make a real mode imaginary. At ζ = 0 the longitudinal modes have their shift for that direction. Only the lowest and the highest modes are listed, and … stands for the rest.", "The values leave out spin–orbit coupling.", "The remaining notes are on the crystal's structure and ground state.", "A crystal with this formula and space group has been made, but this one began from another, predicted structure, and needn't have the same arrangement of atoms.", "r²SCAN puts Cu's and Ag's filled d levels too high, so such a compound's gap is typically 0.8 to 1.5 eV too narrow, and can close."], "structure": {"cell": {"a": 8.741}, "sites": [["Ag", "4a", 0.2593, 0.2593, 0.2593], ["Ag", "12b", 0.0418, 0.6524, 0.2756], ["Te", "4a", 0.5709, 0.5709, 0.5709], ["S", "4a", 0.8763, 0.8763, 0.8763], ["O", "4a", 0.9731, 0.9731, 0.9731], ["O", "12b", 0.0299, 0.2627, 0.7106]], "relaxed_in": "r²SCAN", "starting_structure": "a calculated one from the Open Quantum Materials Database"}, "values": {"has_imaginary_modes": false, "highest_frequency_cm-1": 1140, "optical_frequencies_at_gamma_cm-1": [29, 29, 29, 33, 33, 40, 41, 41, 41, 43, 46, 46, 46, 46, 46, 51, 51, 51, 57, 57, 57, 63, 63, 74, 78, 78, 78, 81, 81, 81, 85, 85, 87, 87, 87, 93, 93, 93, 98, 98, 98, 107, 107, 107, 110, 118, 118, 118, 120, 120, 120, 122, 122, 122, 122, 122, 142, 145, 145, 145, 149, 149, 149, 151, 152, 152, 163, 163, 163, 174, 174, 174, 175, 175, 180, 180, 180, 189, 195, 195, 195, 438, 438, 438, 438, 438, 441, 441, 441, 578, 578, 578, 579, 579, 579, 579, 579, 612, 612, 612, 613, 954, 954, 954, 956, 1020, 1020, 1020, 1020, 1020, 1043, 1043, 1043, 1120, 1127, 1127, 1127], "highest_longitudinal_frequency_at_gamma_cm-1": 1140, "frequencies_at_zone_boundary_cm-1": {"M": [25, 25, 26, 26, 33, 33, 35, 35, 39, 39, 41, 41, 42, 42, 46, 46, 53, 53, 57, 57, 58, 58, 66, 66, 66, 66, 71, 71, 77, 77, 81, 81, 85, 85, 86, 86, 88, 88, 89, 89, 92, 92, 98, 98, 105, 105, 108, 108, 114, 114, 114, 114, 122, 122, 124, 124, 129, 129, 133, 133, 142, 142, 144, 144, 151, 151, 152, 152, 159, 159, 160, 160, 173, 173, 173, 173, 179, 179, 184, 184, 194, 194, 201, 201, 438, 438, 438, 438, 439, 439, 440, 440, 578, 578, 578, 578, 579, 579, 581, 581, 612, 612, 613, 613, 954, 954, 955, 955, 1018, 1018, 1020, 1020, 1033, 1033, 1053, 1053, 1124, 1124, 1135, 1135], "X": [26, 26, 27, 27, 28, 28, 33, 33, 34, 34, 40, 40, 42, 42, 50, 50, 52, 52, 54, 54, 56, 56, 59, 59, 63, 63, 73, 73, 81, 81, 82, 82, 83, 83, 87, 87, 89, 89, 91, 91, 94, 94, 101, 101, 102, 102, 104, 104, 113, 113, 117, 117, 122, 122, 124, 124, 129, 129, 133, 133, 142, 142, 145, 145, 148, 148, 155, 155, 160, 160, 161, 161, 172, 172, 175, 175, 178, 178, 186, 186, 193, 193, 197, 197, 438, 438, 439, 439, 439, 439, 441, 441, 578, 578, 578, 578, 580, 580, 580, 580, 612, 612, 613, 613, 954, 954, 956, 956, 1019, 1019, 1021, 1021, 1034, 1034, 1050, 1050, 1123, 1123, 1135, 1135], "R": [32, 32, 32, 32, 33, 33, 33, 33, 45, 45, 45, 45, 46, 46, 46, 46, 52, 52, 52, 52, 59, 59, 59, 59, 66, 66, 66, 66, 81, 81, 81, 81, 82, 82, 82, 82, 93, 93, 93, 93, 93, 93, 93, 93, 108, 108, 108, 108, 118, 118, 118, 118, 120, 120, 120, 120, 130, 130, 130, 130, 141, 141, 141, 141, 151, 151, 151, 151, 157, 157, 157, 157, 176, 176, 176, 176, 180, 180, 180, 180, 198, 198, 198, 198, 438, 438, 438, 438, 439, 439, 439, 439, 578, 578, 578, 578, 580, 580, 580, 580, 613, 613, 613, 613, 955, 955, 955, 955, 1018, 1018, 1018, 1018, 1044, 1044, 1044, 1044, 1130, 1130, 1130, 1130]}, "dispersion_cm-1": {"(ζ, 0, 0)": {"ζ = 0": [0, 0, 0, 29, 29, 29, 33, 33, 40, 41, 41, 41, 43, 46, 46, 46, 46, 46, 51, 51, 51, 57, 57, 57, 63, 63, 74, 77, 77, 77, 81, 81, "…", 1043, 1043, 1053, 1120, 1127, 1127, 1140], "ζ = 1/4*": [14, 14, 23, 29, 31, 31, 33, 34, 38, 38, 40, 41, 42, 44, 44, "…", 1052, 1121, 1125, 1131, 1138], "ζ = 1/2": [26, 26, 27, 27, 28, 28, 33, 33, 34, 34, 40, 40, 42, 42, 50, 50, 52, 52, 54, 54, 56, 56, 59, 59, 63, 63, 73, 73, 81, 81, "…", 1021, 1021, 1034, 1034, 1050, 1050, 1123, 1123, 1135, 1135]}, "(ζ, ζ, 0)": {"ζ = 0": [0, 0, 0, 29, 29, 29, 33, 33, 40, 41, 41, 41, 43, 46, 46, 46, 46, 46, 51, 51, 51, 57, 57, 57, 63, 63, 74, 77, 77, 77, 81, 81, "…", 1043, 1043, 1053, 1120, 1127, 1127, 1140], "ζ = 1/4*": [18, 19, 27, 29, 30, 33, 34, 36, 37, 38, 40, 40, 42, 44, 46, "…", 1053, 1122, 1125, 1132, 1137], "ζ = 1/2": [25, 25, 26, 26, 33, 33, 35, 35, 39, 39, 41, 41, 43, 43, 46, 46, 53, 53, 57, 57, 58, 58, 65, 65, 66, 66, 71, 71, 77, 77, "…", 1020, 1020, 1033, 1033, 1053, 1053, 1124, 1124, 1135, 1135]}, "(ζ, ζ, ζ)": {"ζ = 0": [0, 0, 0, 29, 29, 29, 33, 33, 40, 41, 41, 41, 43, 46, 46, 46, 46, 46, 51, 51, 51, 57, 57, 57, 63, 63, 74, 77, 77, 77, 81, 81, "…", 1043, 1043, 1053, 1120, 1127, 1127, 1140], "ζ = 1/4*": [21, 23, 28, 30, 30, 32, 36, 37, 37, 40, 40, 41, 41, 45, 47, "…", 1052, 1123, 1125, 1133, 1136], "ζ = 1/2": [32, 32, 32, 32, 33, 33, 33, 33, 45, 45, 45, 45, 46, 46, 46, 46, 52, 52, 52, 52, 59, 59, 59, 59, 66, 66, 66, 66, 81, 81, 81, 81, 82, 82, 82, 82, 93, 93, 93, 93, 93, 93, 93, 93, 108, 108, 108, 108, 118, 118, 118, 118, 120, 120, 120, 120, 130, 130, 130, 130, "…", 613, 613, 613, 613, 955, 955, 955, 955, 1018, 1018, 1018, 1018, 1044, 1044, 1044, 1044, 1130, 1130, 1130, 1130]}}, "density_of_states": {"bin_width_cm-1": 100, "percent_of_modes": [36, 34, 0, 0, 7, 7, 3, 0, 0, 3, 7, 3]}, "mean_frequency_cm-1": 298, "mean_frequency_by_element_cm-1": {"Ag": 87, "Te": 109, "S": 648, "O": 469}, "debye_temperature_of_the_mean_frequency_K": 572, "widest_gap_cm-1": 339, "branch_groups": [{"branches": 72, "range_cm-1": [0, 164], "kinetic_energy_percent": {"Ag": 63, "O": 17, "Te": 16}}, {"branches": 12, "range_cm-1": [171, 201], "kinetic_energy_percent": {"O": 63, "Ag": 22, "S": 11}}, {"branches": 8, "range_cm-1": [438, 442], "kinetic_energy_percent": {"O": 99}}, {"branches": 8, "range_cm-1": [577, 581], "kinetic_energy_percent": {"O": 77, "S": 23}}, {"branches": 4, "range_cm-1": [612, 615], "kinetic_energy_percent": {"O": 78, "S": 22}}, {"branches": 4, "range_cm-1": [954, 956], "kinetic_energy_percent": {"O": 99}}, {"branches": 4, "range_cm-1": [1017, 1022], "kinetic_energy_percent": {"O": 56, "S": 44}}, {"branches": 4, "range_cm-1": [1028, 1053], "kinetic_energy_percent": {"O": 56, "S": 44}}, {"branches": 4, "range_cm-1": [1120, 1140], "kinetic_energy_percent": {"O": 56, "S": 44}}], "zero_point_energy_meV_per_atom": 55.5, "vibrational_free_energy_meV_per_atom": {"50 K": 54, "100 K": 48, "200 K": 27, "298 K": -4, "600 K": -137, "1000 K": -367}, "vibrational_entropy_J_per_K_mol_atoms": {"50 K": 6.7, "100 K": 15.1, "200 K": 26.4, "298 K": 34.0, "600 K": 49.1, "1000 K": 61.2}, "isochoric_heat_capacity_J_per_K_mol_atoms": {"50 K": 9.4, "100 K": 14.4, "200 K": 18.1, "298 K": 20.1, "600 K": 23.0, "1000 K": 24.2}, "isochoric_specific_heat_at_298_K_J_per_g_K": 0.307, "mean_on_site_force_constant_N_per_m": {"Ag": 63, "Te": 105, "S": 1112, "O": 321}, "rms_displacement_along_one_axis_at_298_K_Å": {"Ag": 0.154, "Te": 0.123, "S": 0.113, "O": 0.152}, "rms_displacement_along_one_axis_at_0_K_Å": {"Ag": 0.05, "Te": 0.041, "S": 0.047, "O": 0.071}}, "ground_state": {"method": "r²SCAN", "program": "dft", "energy_above_hull_meV_per_atom": 0, "magnetic_order": "none"}, "notes_on_the_results": {"notes": ["The zone's boundary is listed only where a wave doubles the cell. The softest mode there has 81% of its kinetic energy on Ag and 16% on Te. Ag moves furthest."]}, "run_times": {"this_property": ["r²SCAN single point (40 atoms, 32 k-points): 1.8 min on 4 vCPUs (Intel Xeon).", "r²SCAN single point, 90 runs: from 57 s (40 atoms, 32 k-points) to 4.5 min (80 atoms, 16 k-points) on 16 vCPUs, summing to 3.7 h.", "r²SCAN DFPT permittivity and Born charges with their ground state (40 atoms, 32 k-points, further k-points of its own for the field's response): 3.6 min on 16 vCPUs (Intel Xeon).", "phonopy, phonon spectrum and thermal properties from given force constants (40 atoms): 5 s on 4 vCPUs (AMD EPYC).", "phonopy, phonon density of states from given force constants (40 atoms): 3 s on 4 vCPUs (AMD EPYC).", "phonopy, phonon dispersion from given force constants (40 atoms): 2 s on 4 vCPUs (AMD EPYC).", "Together these used 60 vCPU-hours."]}}